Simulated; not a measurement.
{"formula": "K2PdH4", "space_group": "I4/mmm", "property": "Seebeck coefficient against doping and temperature", "of": {"carriers": "electrons"}, "method": {"name": "Boltzmann equation at a constant relaxation time, on r²SCAN's bands with spin–orbit coupling", "program": "The DFT code and BoltzTraP2 26.3.1", "known_error": "In our only tests with gaps over 1 eV in r²SCAN, on three oxides and TiCoSb, whose gaps reach 2.2 eV, it fell short of all 14 measured coefficients, typically by a third."}, "notes": ["BoltzTraP2 interpolated the bands from 101 k-points that symmetry leaves distinct, and misses further points near the edges by about 1 meV.", "Each mass is that of one parabolic band with as many electrons and the same conductivity or Seebeck coefficient.", "The values without an axis are for grains of all orientations side by side.", "While one sign of carrier conducts, the coefficient depends on how the relaxation time changes with energy, and not on its length. The second set of values has scattering in proportion to the density of states, which in doped crystals missed measurements by more, nearly always falling short, and sometimes had the wrong sign.", "Doping only moves the Fermi level in the static crystal's bands, which is crude at 10²¹ per cm³. Phonon drag and polarons are left out, and whether the crystal can be so doped or so heated isn't calculated.", "The remaining notes are on the crystal's structure and ground state.", "The gap in r²SCAN is typically 20 to 30% too narrow, by our tests."], "values": {"net_doping_per_cm3": [1e+18, 1e+19, 1e+20, 1e+21], "seebeck_coefficient_microvolt_per_K": {"300 K": [-498, -302, -137, -53], "600 K": [-618, -421, -237, -97], "900 K": [-688, -490, -298, -130]}, "seebeck_coefficient_with_scattering_by_density_of_states_microvolt_per_K": {"300 K": [-443, -249, -76, -26], "600 K": [-533, -336, -152, -57], "900 K": [-598, -401, -212, -84]}, "seebeck_coefficient_by_axis_microvolt_per_K": {"a": {"300 K": [-495, -300, -136, -55], "600 K": [-618, -422, -238, -100], "900 K": [-690, -492, -300, -133]}, "c": {"300 K": [-509, -314, -142, -43], "600 K": [-618, -420, -232, -82], "900 K": [-677, -479, -286, -116]}}, "conductivity_over_relaxation_time_1e18_per_ohm_m_s": {"300 K": [0.033, 0.33, 3.4, 34], "600 K": [0.034, 0.34, 3.4, 34], "900 K": [0.034, 0.34, 3.4, 33]}, "conductivity_over_relaxation_time_by_axis_1e18_per_ohm_m_s": {"a": {"300 K": [0.042, 0.42, 4.2, 43], "600 K": [0.042, 0.42, 4.3, 43], "900 K": [0.042, 0.42, 4.2, 42]}, "c": {"300 K": [0.016, 0.16, 1.8, 17], "600 K": [0.017, 0.17, 1.8, 16], "900 K": [0.017, 0.17, 1.7, 15]}}, "fermi_level_above_the_conduction_band_bottom_eV": {"300 K": [-0.08, -0.02, 0.07, 0.27], "600 K": [-0.23, -0.1, 0.03, 0.25], "900 K": [-0.4, -0.22, -0.03, 0.23]}, "conductivity_mass_in_electron_masses": {"300 K": [0.85, 0.85, 0.83, 0.82], "600 K": [0.83, 0.83, 0.82, 0.84], "900 K": [0.83, 0.83, 0.83, 0.86]}, "seebeck_mass_in_electron_masses": {"300 K": [1.0, 1.0, 1.2, 1.8], "600 K": [1.3, 1.3, 1.4, 1.7], "900 K": [1.5, 1.5, 1.5, 1.7]}, "highest_power_factor_over_relaxation_time_1e10_W_per_m_K2_s": {"300 K": 10, "600 K": 32, "900 K": 56}, "doping_at_that_power_factor_per_cm3": {"300 K": 5e+20, "600 K": 8e+20, "900 K": 9e+20}, "seebeck_coefficient_at_that_power_factor_microvolt_per_K": {"300 K": -73, "600 K": -111, "900 K": -138}, "with_a_coefficient_of_at_least_100_microvolt_per_K": {"highest_power_factor_over_relaxation_time_1e10_W_per_m_K2_s": {"300 K": 8.9}, "doping_at_that_power_factor_per_cm3": {"300 K": 3e+20}, "seebeck_coefficient_at_that_power_factor_microvolt_per_K": {"300 K": -101}}, "gap_of_these_bands_eV": 3.0}, "structure": {"cell": {"a": 5.833, "c": 7.614}, "sites": [["K", "4d", 0, 0.5, 0.25], ["Pd", "2a", 0, 0, 0], ["H", "8h", 0.1996, 0.1996, 0]], "relaxed_in": "r²SCAN", "starting_structure": "a calculated one from the Materials Project"}, "ground_state": {"method": "r²SCAN", "program": "dft", "energy_above_hull_meV_per_atom": 0, "magnetic_order": "none"}, "notes_on_the_results": {"notes": ["The bands have a gap of 3.00 eV, against a gap of 3.04 eV without spin–orbit coupling.", "Within 0.3 eV of their bottom, the conduction bands have minima at the zone-boundary point k = (0, 0, 1) (one valley) and at the zone-boundary point k = (0.5, 0.5, 0.5) (2 valleys, 0.11 eV higher). Here k is in the reciprocal axes of the conventional cell. Valleys with a barrier of under 15 meV between them count as one.", "The highest power factor is sought among the dopings of 10¹⁷ to 10²¹ per cm³ that give the coefficient the carriers' own sign, and leave the Fermi level within 0.5 eV of the gap. At 300 K its coefficient is under 100 μV/K in size, so the carriers' own conduction of heat would leave a poor thermoelectric."]}, "run_times": {"this_property": ["r²SCAN+SOC single point with band energies, 2 runs (7 atoms, 75 k-points): 8 s (bands at 40 k-points) and 8 s (bands at 90 k-points) on 16 vCPUs (AMD EPYC).", "r²SCAN+SOC single point with band energies (7 atoms, 75 k-points, bands at 7 k-points): 8 s on 4 vCPUs (AMD EPYC).", "BoltzTraP2, band interpolation and Boltzmann transport (7 atoms, 7 bands, 101 irreducible k-points): 6 s on 4 vCPUs (AMD EPYC).", "BoltzTraP2, band interpolation and search for valleys (7 atoms, 7 bands, 101 irreducible k-points): 3 s on 4 vCPUs (AMD EPYC).", "Together these used 5.4 vCPU-minutes."]}}